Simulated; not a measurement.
{"step": "cyclo[C(CCH)CHCH(O)CHCH]* + O* → cyclo[C(CC)CHCH(O)CHCH]* + OH*", "face": "Ru(10-11)", "about": "Part of a network of reactions for the thermal atomic layer deposition of Ru on itself. The slab was cut from the crystal at rev-vdW-DF2's lattice (a = 2.711, c = 4.276 Å), and is 6.5 Å thick, with its lowest 50% of atoms held. In rev-vdW-DF2 its surface energy is 10% above that of the lowest face that was tried, (0001). In rev-vdW-DF2's tests of this slab with Cl, CO and an adatom, a finer k-mesh than the energies' moved an energy of adsorption by up to 0.02 eV (1.0%), a wider cell (where the site was the same) by 0.008 eV (0.4%), and more held layers by 0.09 eV (4.8%), where the percentages are of those energies' mean size.", "method": "Plane-wave PAW DFT in our DFT code. rev-vdW-DF2 made the structures and vibrations, from starts that learned potentials proposed, and r²SCAN+rVV10, optB88-vdW and RPBE are single points on those structures. optB88-vdW is close kin to rev-vdW-DF2, so their agreement shows little, and RPBE has no dispersion, so it binds large fragments too weakly. A star marks what is adsorbed. Each fragment is alone in its cell on a clean face, where a film that grows is crowded and rough. Energies are electronic, with no zero-point energy unless they say so. The slab is Ru56, with its lowest 28 atoms held, in a cell of 0.93 nm² by 22.5 Å, with a dipole correction. Its k-mesh is 2×2 shifted for structures and 3×3 for energies, which are extrapolated from a Gaussian smearing of 0.2 eV. Each energy had a search for lower electronic states. rev-vdW-DF2's also tested for a magnet, and the other methods have spin only where it found one. Wavenumbers are with the slab held still, so by the reduced mass the stretch of a bond to one of its atoms is too low, by up to about half where that atom is much the lighter. Reactants and products are each at their lowest found, and apart, from runs that aren't among those timed here. Atoms count as bonded within 1.22 times the sum of their covalent radii plus 0.1 Å, and hollows of different stacking aren't told apart.", "search": "The learned potential PET-MAD began 18 scans and 40 guesses with the bonds half made, and refined the lowest, which it also tried at 24 other places. Another learned potential climbed from 32 copies of the lowest tops. DFT tried 4 of the lowest paths, and a lower one may exist. Moves between sites and conformers are taken to be faster than the step. One calculator jumped between all these structures, which is the likely cause of any warning on its trajectory's energy.", "known_errors": ["Against 15 barriers of small molecules on Ru, Rh, Ir and NiAl, derived from measurements (three are those of functionals that match molecular beams, one of them RPBE), the mean absolute error was 0.41 eV (46% of the mean size) in rev-vdW-DF2, 0.50 (55%) in r²SCAN+rVV10, 0.35 (39%) in optB88-vdW and 0.16 (18%) in RPBE. On average rev-vdW-DF2 put the 7 from the gas 0.56 eV (77%) too low, the 5 splittings on the surface 0.29 eV (31%) too low and the 3 recombinations 0.28 eV (22%) too high. In rev-vdW-DF2, 29 differences between them of over 0.2 eV (0.87 on average) were 58% off, and 86% had the right sign. So rev-vdW-DF2 missed our pass mark (0.2 eV and 25%, with differences under 50% off and 85% right in sign). RPBE met it. Trends between faces are barely tested. No measured case had a halogen, a precursor or a large ligand, or was on Mo or a silicide.", "A random 162 steps were searched again on PET-MAD alone, about three times as hard and from another seed. In rev-vdW-DF2 its top was over 0.1 eV lower (about 14% of a typical barrier) in 24, and that much higher in 11. Only 10 of the lower ones were converged saddles that lead to the products, and those were at most 0.5 eV lower.", "As a test of the program alone, VASP made r²SCAN+rVV10 single points on the same structures for 1099 steps of smaller fragments without spin. Its barriers differed from our DFT code's by a mean 0.004 eV (0.6% of their mean size), and by at most 0.03."], "outcome": "The top is a saddle that was converged on DFT's forces, with a negative curvature along its mode. DFT relaxations from its two sides gave the structures before and after it. Those could stop at 0.05 eV/Å, so either may be a shelf and no true minimum.", "top_above_the_reactants_eV": {"rev-vdW-DF2": 1.68, "r²SCAN+rVV10": 1.76, "optB88-vdW": 1.7, "RPBE": 1.8, "range": "0.12 eV, 7% of their mean size (0.08 eV without RPBE)"}, "reaction_energy_eV": {"rev-vdW-DF2": 0.49, "r²SCAN+rVV10": 0.44, "optB88-vdW": 0.51, "RPBE": 0.59, "range": "0.15 eV, 30% of their mean size (0.07 eV without RPBE)", "signs": "agree"}, "rates": {"about": "By transition-state theory, at kT/h over the highest in free energy of the top and the two sides, with no tunnelling, diffusion or count of equivalent paths. Where two fragments meet, a constant is per site, and is to be multiplied by both coverages. The adsorbate's atoms vibrate harmonically on a rigid slab, with imaginary modes and those under 50 cm⁻¹ raised to that, which understates the entropy of what is loosely bound.", "°C": [200, 300, 400], "forward": {"rev-vdW-DF2_zero_point_change_to_the_top_eV": -0.15, "rev-vdW-DF2_prefactor_over_the_top_at_300_°C_per_s": "1.0e+13", "log10_rate_constant_per_s": {"rev-vdW-DF2": [-3.4, -0.5, 1.6], "r²SCAN+rVV10": [-4.2, -1.2, 1.0], "optB88-vdW": [-3.7, -0.7, 1.4], "RPBE": [-4.7, -1.5, 0.7], "range": [1.3, 1.0, 0.9], "range_without_RPBE": [0.8, 0.7, 0.6]}}, "backward": {"rev-vdW-DF2_zero_point_change_to_the_top_eV": -0.14, "rev-vdW-DF2_prefactor_over_the_top_at_300_°C_per_s": "5.0e+12", "log10_rate_constant_per_s": {"rev-vdW-DF2": [1.5, 3.5, 4.9], "r²SCAN+rVV10": [0.1, 2.3, 3.9], "optB88-vdW": [1.4, 3.4, 4.8], "RPBE": [1.3, 3.3, 4.7], "range": [1.4, 1.2, 1.0], "range_without_RPBE": [1.4, 1.2, 1.0]}}}, "in_rev-vdW-DF2": {"apart": {"cyclo[C(CCH)CHCH(O)CHCH]*": "C to 3 Ru; C to 2 Ru; C to 1 Ru (×4); O to 2 Ru", "O*": "O to 3 Ru", "cyclo[C(CC)CHCH(O)CHCH]*": "C to 4 Ru; C to 2 Ru; C to 1 Ru (×4); O to 2 Ru", "OH*": "O to 3 Ru"}, "along_the_path": {"before": {"eV_against_the_top_on_the_structures_mesh": -1.36, "parting_C1–H2_Å": 1.11, "forming_H2–O14_Å": 2.62, "bonded": "C to 3 Ru; C to 2 Ru; C to 1 Ru (×4); O to 2 Ru; O to 3 Ru"}, "top": {"eV_against_the_top_on_the_structures_mesh": 0.0, "parting_C1–H2_Å": 1.43, "forming_H2–O14_Å": 1.26, "bonded": "C to 3 Ru; C to 2 Ru; C to 1 Ru (×4); O to 2 Ru; O to 3 Ru"}, "after": {"eV_against_the_top_on_the_structures_mesh": -0.8, "parting_C1–H2_Å": 3.08, "forming_H2–O14_Å": 0.98, "bonded": "C to 4 Ru; C to 2 Ru; C to 1 Ru (×4); O to 2 Ru; O to 3 Ru"}}, "at_the_top": {"bonds_to_the_slab_Å": {"C1–Ru(s)": [2.08, 2.33, 2.36], "C3–Ru(s)": [2.05, 2.13], "C4–Ru(s)": [2.19], "C5–Ru(s)": [2.26], "C7–Ru(s)": [2.17], "O11–Ru(s)": [2.07, 2.12], "C12–Ru(s)": [2.14], "O14–Ru(s)": [2.05, 2.07, 2.35]}, "own_bonds_Å": {"C1–C3": 1.41, "C3–C4": 1.45, "C4–C5": 1.45, "C5–C7": 1.48, "C7–C9": 1.53, "C9–O11": 1.45, "C4–C12": 1.49, "C9–C12": 1.53, "H2–O14": 1.26}, "bader_charge_e": -2.08, "bader_charges_e": {"C1": -0.49, "C3": -0.3, "C4": -0.05, "C5": -0.14, "C7": -0.14, "C9": 0.46, "O11": -0.96, "C12": -0.14, "O14": -0.91}, "work_function_eV": {"clean": 5.2, "with_it": 4.65}, "d_band_centre_of_the_bonded_atoms_when_clean_eV": -1.38, "largest_move_of_a_slab_atom_Å": 0.13, "wavenumbers_cm-1": "1663i 160 182 210 240 293 321 339 350 408 432 451 475 483 507 542 595 603 645 696 775 828 855 904 924 931 958 978 1019 1057 1160 1168 1226 1237 1248 1264 1287 1351 2836 3015 3027 3065", "structure_Å": "C1 0.00 0.00 1.18; H2 1.18 -0.58 1.74; C3 -1.33 -0.29 1.53; C4 -2.47 0.49 1.97; C5 -2.47 1.94 2.07; H6 -1.68 2.51 2.55; C7 -3.86 2.41 1.91; H8 -4.13 3.35 2.40; C9 -4.76 1.21 2.22; H10 -5.01 1.18 3.30; O11 -6.05 1.24 1.57; C12 -3.88 0.01 1.84; H13 -4.11 -0.94 2.32; O14 2.14 -1.35 1.44; Ru(s) 0.95 1.16 -0.25; Ru(s) 0.99 -1.53 -0.27; Ru(s) -1.68 1.23 0.07; Ru(s) -1.70 -1.66 0.04; Ru(s) -3.93 2.58 -0.26; Ru(s) -6.57 2.57 0.07; Ru(s) 3.22 -0.22 0.11; Ru(s) -3.94 -0.20 -0.29; Ru(s) 3.18 -2.90 0.02"}}, "run_times": ["a search for a fragment's poses with the learned potential PET-MAD (69 atoms): 662 s on 16 vCPUs (Intel Xeon).", "a search for a step's saddles with the learned potential PET-MAD (70 atoms): 818 s on 16 vCPUs (AMD EPYC).", "rev-vdW-DF2 search for a saddle and its ends in our DFT code, with the learned potential PET-MAD choosing the steps, 2 runs (70 atoms): 278 to 710 s each on 16 vCPUs (AMD EPYC, Intel Xeon).", "rev-vdW-DF2 relaxation of a slab in our DFT code (56 atoms): 27 s on 16 vCPUs (AMD EPYC).", "rev-vdW-DF2 single point on a slab in our DFT code, with a search for lower electronic states, 3 runs (56 to 70 atoms): 19 to 218 s each on 16 vCPUs (AMD EPYC).", "r²SCAN+rVV10 single point on a slab in our DFT code, with a search for lower electronic states, 2 runs (56 to 70 atoms): 134 to 314 s each on 16 vCPUs (AMD EPYC, Intel Xeon).", "optB88-vdW single point on a slab in our DFT code, with a search for lower electronic states, 2 runs (56 to 70 atoms): 45 to 90 s each on 16 vCPUs (AMD EPYC, Intel Xeon).", "RPBE single point on a slab in our DFT code, with a search for lower electronic states, 2 runs (56 to 70 atoms): 30 to 65 s each on 16 vCPUs (AMD EPYC, Intel Xeon).", "searches for saddles and their ends with a learned potential, and not DFT (70 atoms): 24 s on one shared H100.", "rev-vdW-DF2 force constants of an adsorbate by finite differences in our DFT code, 3 runs (70 atoms): 272 to 956 s each on 16 vCPUs (AMD EPYC, Intel Xeon)."]}